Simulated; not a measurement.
{"formula": "TlAgPuCl6", "space_group": "P-31c", "property": "band gap", "method": {"name": "HSE06, without phonons or spin–orbit coupling", "program": "dft", "known_error": "We have no test on such magnets, and in our tests on four magnetic dioxides of actinides HSE06 missed the measured gap by 0.3 eV on average."}, "notes": ["HSE06's band edges were sought on its k-mesh, at points where the ground state's bands lie at or near their edges, and where its own levels pointed to a narrower gap. So a place that symmetry doesn't fix is usually taken from those bands, and is only rough.", "Spin–orbit coupling, which is left out, splits a partly filled f shell, and may change this gap markedly.", "Coordinates of k are in the reciprocal axes of the conventional cell.", "The remaining notes are on the crystal's structure and ground state.", "A partly filled 5f shell has several states in r²SCAN, and a calculation can end in one that is up to 0.1 eV per atom above the lowest, with another gap and another ranking of the magnetic orders.", "r²SCAN puts the filled 5f levels of plutonium too high and the empty ones too low, so the real gap may be much wider than r²SCAN's, as it was by 1.5 to 2 eV in our tests of three dioxides.", "r²SCAN+rVV10 can choose the wrong magnetic order, or give one to a crystal that really has none."], "caution": "The crystal's structure or ground state is in some doubt; see the notes after the results.", "values": {"band_gap_eV": 1.52, "gap_type": "indirect, but nearly direct", "valence_top_at": "H", "conduction_bottom_at": "near k = (0.46, −0.23, 0.44)", "least_direct_gap_eV": 1.53, "least_direct_gap_at": "near k = (0.32, 0.31, 0.48)", "band_gap_with_spin_orbit_eV": null}, "structure": {"cell": {"a": 6.878, "c": 13.434}, "sites": [["Tl", "2b", 0, 0, 0], ["Ag", "2c", "1/3", "2/3", 0.25], ["Pu", "2d", "2/3", "1/3", 0.25], ["Cl", "12i", 0.0124, 0.3704, 0.6368]], "relaxed_in": "r²SCAN+rVV10", "starting_structure": "a calculated one from the Alexandria database"}, "ground_state": {"method": "r²SCAN+rVV10", "program": "dft", "energy_above_hull_meV_per_atom": 32, "band_gap_eV": 0.52, "band_gap_with_spin_orbit_eV": 0.61, "magnetic_order": "antiferromagnetic", "kind_of_order_is_decided_in_this_method": false}, "notes_on_the_results": {"notes": ["At their nearest, the two edges' k-points lie 0.19 Å⁻¹ apart.", "HSE06 with spin–orbit coupling isn't set up here for magnets. The change that the coupling makes in r²SCAN+rVV10 would leave a gap of 1.61 eV, but what it does to this partly filled shell there needn't hold in HSE06.", "The remaining notes are on the crystal's structure and ground state.", "The ground state's moments on plutonium are the spins alone, without the orbital moments that spin–orbit coupling brings. The real moments on plutonium, and their order, may be quite different, or they may vanish.", "The magnetic order is undecided, since the lowest states are too close to rank with confidence.", "A distortion to a lower symmetry strains the crystal by up to 1.7% and shifts atoms by up to 0.05 Å, which is averaged out in the structure that is given."]}, "run_times": {"this_property": ["HSE06 single point with band energies (18 atoms, 18 k-points, bands at 6 k-points, spin-polarised): 13 min on 16 vCPUs (AMD EPYC).", "HSE06 single point with band energies (18 atoms, 18 k-points, bands at 6 k-points, spin-polarised): 12 min on 32 vCPUs (Intel Xeon).", "PBEsol+U single point, 2 runs (18 atoms, 9 k-points, spin-polarised): 39 to 67 s each on 4 vCPUs (Intel Xeon).", "PBEsol+U search for the lowest filling of the orbitals (18 atoms, 9 k-points, spin-polarised, light settings): 2.5 min on 4 vCPUs (Intel Xeon).", "Together these used 10 vCPU-hours."]}}